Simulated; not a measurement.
{"formula": "Pd5PtZn4", "space_group": "P4/mmm", "property": "relaxed structure and formation energy", "method": {"name": "r²SCAN", "program": "dft", "known_error": "On alloys and other crystals with few anions or none in our tests, it missed measured formation enthalpies by 0.05 eV per atom and volumes by 1.5% on average. Its competing phases and elements may have used any of our builds. Put on one zero, their energies agreed within 0.13 meV per atom in nine of ten, but about one magnetic run in fifty ended in another state."}, "notes": ["A learned potential took the relaxation's first steps, and DFT finished it. No distortion of lower symmetry was looked for, except any that an order of spins or orbitals brings, so the crystal may be unstable against one.", "The values with spin–orbit coupling rest on a further run, with no atom moved. All the others leave it out.", "The hull is built from a list of measured and predicted phases of these elements, in the same method. Most of those were relaxed by a learned potential and then loosely by DFT, which in a few left the potential's cell as it was.", "In our tests the cohesive energies of 22 transition metals missed by 0.4 eV per atom on average, and a compound carries its elements' errors in proportion.", "The states at the Fermi level are averaged over about 0.1 eV.", "A label such as Pd1 counts that element's sites, in the structure's order.", "The formation energy is relative to fcc Pd (ferromagnetic in r²SCAN, unlike the real metal; the moments lower that metal by about 10 meV per Pd atom), fcc Pt and hcp Zn.", "Our list of phases has no other structure of this formula, so none was compared."], "structure": {"cell": {"a": 2.863, "c": 17.246}, "sites": [["Pd", "1a", 0, 0, 0], ["Pd", "2g", 0, 0, 0.1959], ["Pd", "2g", 0, 0, 0.3873], ["Pt", "1d", 0.5, 0.5, 0.5], ["Zn", "2h", 0.5, 0.5, 0.0983], ["Zn", "2h", 0.5, 0.5, 0.2946]], "relaxed_in": "r²SCAN", "before_relaxation": {"source": "a calculated one from the Alexandria database", "space_group": "P4/mmm", "cell": {"a": 2.905, "c": 17.334}, "sites": [["Pd", "1a", 0, 0, 0], ["Pd", "2g", 0, 0, 0.1967], ["Pd", "2g", 0, 0, 0.3884], ["Pt", "1d", 0.5, 0.5, 0.5], ["Zn", "2h", 0.5, 0.5, 0.0986], ["Zn", "2h", 0.5, 0.5, 0.296]]}}, "values": {"formation_energy_eV_per_atom": -0.496, "energy_above_hull_meV_per_atom": 42, "cohesive_energy_eV_per_atom": 3.7, "band_gap_eV": 0.0, "states_at_fermi_level_per_eV_per_atom": 0.3, "unenhanced_sommerfeld_coefficient_mJ_per_K2_per_mol_of_atoms": 0.7, "density_g_per_cm3": 11.61, "volume_Å3_per_atom": 14.14, "magnetic_order": "none", "formation_energy_with_spin_orbit_eV_per_atom": -0.493, "band_gap_with_spin_orbit_eV": 0.0, "states_at_fermi_level_with_spin_orbit_per_eV_per_atom": 0.33, "dimensions_of_bonding": 3, "is_polar": false, "nearest_neighbours_Å": {"Pd–Zn": 2.58, "Pd–Pt": 2.81}, "neighbours": {"Pd1": "8 Zn at 2.64 Å and 4 Pd at 2.86 Å [cuboctahedron]", "Pd2": "8 Zn (4 at 2.63 and 4 at 2.64 Å) and 4 Pd at 2.86 Å [cuboctahedron]", "Pd3": "4 Zn at 2.58 Å, 4 Pt at 2.81 Å and 4 Pd at 2.86 Å [cuboctahedron]", "Pt": "8 Pd at 2.81 Å and 4 Pt at 2.86 Å [cuboctahedron]", "Zn1": "8 Pd (4 at 2.63 and 4 at 2.64 Å) and 4 Zn at 2.86 Å [cuboctahedron]", "Zn2": "8 Pd (4 at 2.58 and 4 at 2.64 Å) and 4 Zn at 2.86 Å [cuboctahedron]"}, "shortest_distances_of_other_pairs_Å": {"Pt–Zn": 3.54}, "lowest_mixture_of_other_formulas": [{"formula": "Pd2Zn", "space_group": "Pnma", "share_of_atoms": 0.6, "formation_energy_eV_per_atom": -0.48, "structure_is_from": "the Materials Project"}, {"formula": "PdPtZn2", "space_group": "I4/mmm", "share_of_atoms": 0.4, "formation_energy_eV_per_atom": -0.626, "structure_is_from": "our own calculations"}], "energy_above_that_mixture_meV_per_atom": 42}, "notes_on_the_results": {"notes": ["No lower state came from starting with parallel or opposed spins. The first, coarse run had moments, which died in the relaxation."]}, "run_times": {"relaxation_and_ground_state": ["The learned potential PET-MAD, first guess at the structure, which DFT may not use (10 atoms): 11 s on 4 vCPUs (Intel Xeon).", "r²SCAN single point, 8 runs: from 10 s (10 atoms, 64 k-points, spin-polarised) to 31 s (10 atoms, 576 k-points) on 4 vCPUs (Intel Xeon), summing to 2.6 min.", "r²SCAN single point, 3 runs (20 atoms, 144 k-points, spin-polarised, light settings): 10 to 20 s each on 16 vCPUs, summing to 45 s.", "r²SCAN relaxation, 2 runs (10 atoms, 324 k-points, spin-polarised, 5 steps): 20 to 34 s each on 16 vCPUs (Intel Xeon).", "r²SCAN single point with band energies (10 atoms, 392 k-points, bands at 175 k-points): 8 s on 16 vCPUs (AMD EPYC).", "r²SCAN single point with density of states (10 atoms, 162 k-points, 1,296-point k-mesh for the density of states): 18 s on 4 vCPUs (Intel Xeon).", "r²SCAN+SOC single point with density of states (10 atoms, 162 k-points, 1,296-point k-mesh for the density of states): 15 s on 16 vCPUs (AMD EPYC).", "Together these used 45 vCPU-minutes."]}}